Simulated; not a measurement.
{"formula": "AgCu2F4", "space_group": "C2/c", "property": "magnetic ground state among collinear orders", "method": {"name": "r²SCAN", "program": "dft", "known_error": "On oxides and halides that come out as metals without a U in our tests, it told rightly whether a magnet has a net moment or is an antiferromagnet in 25 of 44, and gave moments to 32 of 38 that have no magnetic order. Its competing phases and elements may have used any of our builds. Put on one zero, their energies agreed within 0.13 meV per atom in nine of ten, but about one magnetic run in fifty ended in another state."}, "notes": ["The moments are spins alone, and a site's is that within a sphere whose radius is about 0.4 of its atom's shortest bond.", "A label such as Cu2 counts that element's sites, in the structure's order.", "Without a U, r²SCAN can turn an insulating oxide or halide with moments into a metal.", "r²SCAN can give a metal moments that are too large, or that the real one lacks, and can choose the wrong order."], "caution": "Some of these results are doubtful; see the notes after them.", "values": {"magnetic_order": "ferromagnetic", "kind_of_order_is_decided_in_this_method": false, "net_moment_μB_per_formula_unit": 1.0, "magnetisation_T": 0.13, "site_moments_μB": {"Cu2": 0.48, "Cu1": 0.34, "F2": 0.05, "F1": 0.05}, "spin_polarisation_at_fermi_level_percent": -100, "whole_band_gap_of_the_insulating_spin_eV": 1.11, "list_of_orders": [{"order": "parallel spins", "energy_meV_per_magnetic_atom": 0}, {"order": "spins opposed in half of the Cu–Cu pairs at 2.94 Å, 1/4 at 3.32 Å and half at 5.95 Å", "energy_meV_per_magnetic_atom": 6.6}, {"order": "spins opposed in all of the Cu–Cu pairs at 2.94 Å, half at 3.32 Å and all at 5.95 Å", "energy_meV_per_magnetic_atom": 10.7}, {"order": "spins opposed in all of the Cu–Cu pairs at 2.94 Å, half at 3.32 Å and none at 5.95 Å", "energy_meV_per_magnetic_atom": 10.9}]}, "structure": {"cell": {"a": 7.712, "b": 10.307, "c": 5.337, "beta": 124.51}, "sites": [["Ag", "4e", 0, 0.3783, 0.25], ["Cu", "4a", 0, 0, 0], ["Cu", "4c", 0.25, 0.25, 0], ["F", "8f", 0.1148, 0.1789, 0.5916], ["F", "8f", 0.2175, 0.4247, 0.8288]], "relaxed_in": "r²SCAN", "starting_structure": "a calculated one from the Alexandria database"}, "ground_state": {"method": "r²SCAN", "program": "dft", "energy_above_hull_meV_per_atom": 129}, "notes_on_the_results": {"notes": ["By their coarse meshes of k-points, the list's energies can be several meV off.", "The polarisation is averaged over about 0.1 eV, and is negative since it favours the minority spin.", "The crystal's relaxation began in space group I4_1/a with 14 atoms in the primitive cell, and didn't keep that symmetry.", "The magnetic order is undecided, since the lowest states are too close to rank with confidence. One of them has opposed spins and no net moment, and the values are for another.", "This is the lowest state found from 14 collinear starts. The list's distances and energies, per Cu, are from rougher runs with fewer k-points, on the structure to which parallel spins first relaxed. With the two compared states relaxed and with the full k-points, the best other state lies 2.1 meV per Cu higher. The list leaves out further states, from +11.5 up.", "Parallel spins gain 10.4 meV per Cu by a distortion that changes the crystal's symmetry, to which an opposed order led, and the comparison allows for that.", "The ground state's Fermi level lies about 0.4 eV above a gap of about 0.6 eV, with 2 electrons between them for every 14 atoms. It is a half-metal, with its gap in the majority spin."]}}